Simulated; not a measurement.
{"formula": "Mg14CdZnO16", "space_group": "Pmmm", "property": "band gap", "method": {"name": "HSE06, without phonons or spin–orbit coupling, but for the values that name the coupling", "program": "dft"}, "notes": ["Whether the gap is direct is left open, since the calculated cell is nearly 16 copies of a smaller one, whose bands it folds together."], "structure": {"cell": {"a": 4.261, "b": 8.492, "c": 8.517}, "sites": [["Mg", "1a", 0, 0, 0], ["Mg", "1e", 0, 0.5, 0], ["Mg", "2o", 0.5, 0.2507, 0], ["Mg", "2p", 0.5, 0.2558, 0.5], ["Mg", "2s", 0.5, 0, 0.2448], ["Mg", "2t", 0.5, 0.5, 0.2494], ["Mg", "4u", 0, 0.2529, 0.2471], ["Cd", "1c", 0, 0, 0.5], ["Zn", "1g", 0, 0.5, 0.5], ["O", "1b", 0.5, 0, 0], ["O", "1d", 0.5, 0, 0.5], ["O", "1f", 0.5, 0.5, 0], ["O", "1h", 0.5, 0.5, 0.5], ["O", "2m", 0, 0.2517, 0], ["O", "2n", 0, 0.264, 0.5], ["O", "2q", 0, 0, 0.2352], ["O", "2r", 0, 0.5, 0.2429], ["O", "4v", 0.5, 0.2497, 0.251]], "relaxed_in": "r²SCAN", "starting_structure": "a calculated one from the Alexandria database"}, "values": {"band_gap_eV": 4.1, "gap_type": null, "least_direct_gap_eV": null, "band_gap_with_spin_orbit_eV": 4.1}, "ground_state": {"method": "r²SCAN", "program": "dft", "energy_above_hull_meV_per_atom": 37, "band_gap_eV": 3.12, "magnetic_order": "none"}, "notes_on_the_results": {"notes": ["Spin–orbit coupling doesn't change the gap in r²SCAN on this structure, and so is taken not to change HSE06's."], "on_the_method": {"known_error": "In our tests on crystals other than halides to which it gave 4 to 6 eV, HSE06 missed 14 measured band gaps by 0.4 eV on average, nearly always too narrow, and 28 edges of absorption by as much, either way."}}, "run_times": {"this_property": ["HSE06 single point with band energies (32 atoms, 45 k-points, bands at 2 k-points): 32 s on 16 vCPUs (AMD EPYC).", "r²SCAN+SOC single point with band energies (32 atoms, 32 k-points, with a search for the band edges over many further k-points): 36 s on 16 vCPUs (AMD EPYC).", "Together these used 18 vCPU-minutes.", "Of these, the runs added for a study of the band edges with spin–orbit coupling (methods run: r²SCAN+SOC) used 9.6 vCPU-minutes.", "A calculation may also rest on runs that weren't added for it."]}}